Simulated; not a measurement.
{"molecule": "LaCl3", "what": "The cross section and rate for the ionisation of lanthanum trichloride by electrons, with its polarisability, in the gas", "formula": "Cl3La", "about": "Each species is calculated as one molecule in vacuum, in its lowest form found. Molecules are chosen to fill series, and some have never been made.", "series": ["The ions of MCl3, in the gas", "The ions of LaCl2X, in the gas", "The ions of LaX3, in the gas", "The ions of LaH₃₋ₙClₙ, in the gas", "The ions of LaMe₃₋ₙClₙ, in the gas", "The ions of LaEt₃₋ₙClₙ, in the gas", "The ions of La(vinyl)₃₋ₙClₙ, in the gas", "The ions of La(SiH3)₃₋ₙClₙ, in the gas", "The ions of LaF₃₋ₙClₙ, in the gas", "The ions of LaClₙ, in the gas", "The ions of LaCl₃₋ₙBrₙ, in the gas", "The ions of LaCl₃₋ₙIₙ, in the gas", "The ions of LaCl₃₋ₙ(NCO)ₙ, in the gas", "The ions of LaCl₃₋ₙ(NHMe)ₙ, in the gas", "The ions of LaCl₃₋ₙ(NMe2)ₙ, in the gas", "The ions of LaCl₃₋ₙ(OMe)ₙ, in the gas", "The ions of LaCl₃₋ₙ(OEt)ₙ, in the gas", "The ions of LaCl₃₋ₙ(SH)ₙ, in the gas", "The ions of LaCl₃₋ₙ(SMe)ₙ, in the gas"], "method": {"structure": "The lowest form found of the neutral, a singlet, from starts that the learned potential OrbMol-v2 proposed. It was relaxed in ωB97X-D3(BJ), in PySCF.", "cross_section": "The binary-encounter-Bethe (BEB) model of Kim and Rudd (Phys. Rev. A 50, 3954), a formula with no fitted constant, on the binding and kinetic energies of Hartree–Fock orbitals from PySCF 2.15.1. Those are in def2-TZVP. The level with the largest share (82%) of the orbital that ωB97X-D3(BJ)'s ion lacks is moved to ωB97M-V's vertical ionisation energy, as is any that lies above that, and the others keep Hartree–Fock's energies, which are often too deep. The rates depend strongly on those levels, so they're rougher than the peak. It's the total over all the ions that a collision gives, but leaves out excitation followed by autoionisation. Orbitals of like energies are listed together. Atoms beyond Ne have that basis uncontracted, and SBKJC core potentials, after Huo and Kim (Chem. Phys. Lett. 319, 576). Ionisation from those cores is left out.", "on_G₀W₀'s_levels": "The same sum, on ωB97X-D3(BJ)'s orbitals in that basis, with their binding energies from PySCF's G₀W₀ (density-fitted, by analytic continuation), and with no level moved. Each estimates a band of the photoelectron spectrum, without spin–orbit coupling, though beyond about 20 eV a real band often breaks up into satellites. Levels that DFT puts deeper than 40 eV only keep DFT's energies, and are marked so. A level's make-up is Löwdin's, in the free atoms' orbitals.", "dipole_and_polarisability": "ωB97M-V without its VV10 term, in PySCF, with all electrons in x2c-TZVPPall and diffuse functions. The polarisability is the electronic part alone, from the dipole in small static fields."}, "checks_against_measurements": ["On 1 measured peak cross section of a transition metal's compound, BEB on Hartree–Fock's levels is off by 0.30 Å² (2.0%), but that is too few to judge. BEB on G₀W₀'s levels is off by 9.7%.", "The rates, and the cross sections away from the peak, aren't checked.", "On 23 measured first photoelectron bands of transition metals' compounds (mostly closed shells), G₀W₀ is off by a mean of 0.25 eV (2.6%) and at most 0.7 eV, which passes the limit of 5% that was set beforehand. Their deeper levels aren't checked.", "On 16 measured polarisabilities (of hydrides, halides, three metallocenes and OsO4), ωB97M-V is off by a mean of 0.31 Å³ (3.6%), which passes the limit of 6% that was set beforehand, as do its trends. It had no case like this one, so this counts as unchecked."], "vertical_ionisation_energy_eV": {"ωB97M-V": 11.3, "PBE0-D3(BJ)": 10.7, "r²SCAN-D4": 10.38, "B2GP-PLYP-D3(BJ)": 11.04, "CCSD(T)": 11.32}, "Hartree–Fock_orbitals_[binding_eV,kinetic_eV,electrons]": [[12.1, 23.9, 4, "moved to the ionisation energy"], [12.2, 22.2, 4], [12.5, 21.3, 4], [13.1, 22.8, 6], [27.1, 20.8, 4], [28.5, 15.5, 2], [29.8, 23.8, 2], [31.0, 18.1, 4], [50.5, 17.0, 2]], "BEB_cross_section_Å²": {"12 eV": 0.159, "15 eV": 2.35, "20 eV": 6.06, "30 eV": 10.3, "50 eV": 13.8, "70 eV": 14.4, "100 eV": 13.7, "200 eV": 10.6, "500 eV": 6.03, "1000 eV": 3.61}, "its_peak": {"eV": 68, "Å²": 14.4}, "BEB_rate_coefficient_for_Maxwellian_electrons_m³_per_s": {"kT = 2 eV": {"value": 2.9e-16, "with_the_methods'_highest_and_lowest_ionisation_energies": [2.9e-16, 3.8e-16]}, "kT = 3 eV": {"value": 2.8e-15, "with_the_methods'_highest_and_lowest_ionisation_energies": [2.8e-15, 3.4e-15]}, "kT = 5 eV": {"value": 2e-14, "with_the_methods'_highest_and_lowest_ionisation_energies": [2e-14, 2.3e-14]}, "kT = 10 eV": {"value": 1e-13, "with_the_methods'_highest_and_lowest_ionisation_energies": [1e-13, 1.1e-13]}}, "on_G₀W₀'s_levels": {"G₀W₀_levels_[binding_eV,kinetic_eV,electrons,make-up]": [[11.4, 23.3, 8, "98% Cl 3p"], [11.8, 21.5, 4, "89% Cl 3p"], [12.3, 22.7, 6, "85% Cl 3p"], [23.3, 18.7, 4, "77% Cl 3s"], [23.9, 15.1, 2, "87% Cl 3s"], [27.6, 24.4, 2, "99% La 5p"], [27.7, 20.5, 4, "80% La 5p"], [45.6, 17.3, 2, "98% La 5s", "DFT's"]], "BEB_cross_section_Å²": {"12 eV": 0.282, "15 eV": 3.09, "20 eV": 7.04, "30 eV": 11.8, "50 eV": 15.5, "70 eV": 15.9, "100 eV": 15.1, "200 eV": 11.5, "500 eV": 6.52, "1000 eV": 3.89}, "its_peak": {"eV": 66, "Å²": 15.9}, "BEB_rate_coefficient_for_Maxwellian_electrons_m³_per_s": {"kT = 2 eV": 3.9e-16, "kT = 3 eV": 3.6e-15, "kT = 5 eV": 2.4e-14, "kT = 10 eV": 1.2e-13}, "agreement": "Its first level, at 11.38 eV, is 1% above ωB97M-V's vertical ionisation energy without its spin–orbit shift. Its peak is 11% above that on Hartree–Fock's levels, and its rate at kT = 3 eV is 26% above theirs."}, "in_ωB97M-V": {"dipole_moment_D": 1.92, "mean_polarisability_Å³": 12.9}, "atoms_in_ωB97X-D3(BJ)_Å": "La 0.000 0.000 0.000; Cl 1.450 -1.503 -1.537; Cl 0.258 2.577 -0.148; Cl -1.051 -1.039 2.131", "run_times": ["ωB97X-D3(BJ) relaxations of a neutral species, with its vibrations, and its single points in four functionals and with spin–orbit coupling, and its ions at that structure, its Hartree–Fock orbitals and its dipole in small fields, in PySCF (4 atoms): 507 s on 4 vCPUs (Intel Xeon).", "ωB97X-D3(BJ) single points of a neutral and its cation, with the neutral's Hartree–Fock orbitals and G0W0 levels, in PySCF (4 atoms): 57 s on 4 vCPUs (AMD EPYC)."]}